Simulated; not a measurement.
{"formula": "Ti4CuC3", "space_group": "P6_3/mmc", "property": "plasma frequency and Fermi velocity", "method": {"name": "r²SCAN", "program": "The DFT code and BoltzTraP2 26.3.1", "known_error": "In our tests on 28 metals, its plasma frequencies missed the measured ones by 13% in the median and were mostly too high, most of all in the magnets Fe and FeSn, at 1.7 and 2.6 times the measured."}, "notes": ["BoltzTraP2 interpolated the bands from 676 irreducible k-points. The sums over the Fermi surface are at 300 K, without spin–orbit coupling. The plasma frequency is Drude's, unscreened. All electrons are taken to have one mean free path λ, which isn't calculated. Correlations that make electrons heavier are left out.", "These are the figures of the magnetic order that is given, and can change much with that order."], "caution": "The crystal's structure or ground state is in some doubt; see the notes after the results.", "structure": {"cell": {"a": 3.069, "c": 22.631}, "sites": [["Ti", "4e", 0, 0, 0.1605], ["Ti", "4f", "1/3", "2/3", 0.0532], ["Cu", "2c", "1/3", "2/3", 0.25], ["C", "2a", 0, 0, 0], ["C", "4f", "1/3", "2/3", 0.6126]], "relaxed_in": "r²SCAN", "starting_structure": "a calculated one from the Open Quantum Materials Database"}, "values": {"plasma_frequency_eV": 3.19, "rms_fermi_velocity_1e5_m_per_s": 3.05, "resistivity_times_mean_free_path_1e-16_ohm_m2": 16.5, "lowest_plasma_frequency_eV": 2.66, "highest_plasma_frequency_eV": 3.42, "resistivity_times_mean_free_path_along_best_axis_1e-16_ohm_m2": 14.7, "resistivity_times_mean_free_path_along_worst_axis_1e-16_ohm_m2": 22.1, "spin_polarisation_of_current_percent": 4}, "ground_state": {"method": "r²SCAN", "program": "dft", "energy_above_hull_meV_per_atom": 83, "magnetic_order": "ferromagnetic", "kind_of_order_is_decided_in_this_method": false}, "notes_on_the_results": {"notes": ["The plasma frequency is 3.42 eV in the ab plane and 2.66 along c, with a root mean square of 3.19.", "The resistivity times λ is 14.7 × 10⁻¹⁶ Ω m² in the ab plane and 22.1 along c, with a harmonic mean of 16.5.", "The mean plasma frequency is 2.29 eV for the majority spin and 2.21 eV for the minority spin, which add in squares. In these sums the two spins have 0.17 and 0.31 states per eV and atom, with root-mean-square velocities of 3.68 and 2.64 × 10⁵ m/s. With one relaxation time, the current's spin polarisation is 4%, in favour of the majority spin.", "The remaining notes are on the crystal's structure and ground state.", "The magnetic order is undecided, since the lowest states are too close to rank with confidence. DFT often gives a metal weak moments that the real one lacks, so this one's may not be real."]}, "run_times": {"this_property": ["r²SCAN single point with band energies, 8 runs (16 atoms, 768 k-points, spin-polarised): from 14 s (bands at 54 k-points) to 1.7 min (bands at 338 k-points) on 16 vCPUs, summing to 5.3 min.", "BoltzTraP2, band interpolation and Boltzmann transport, 4 runs (16 atoms, 12 bands): from 4 s (54 irreducible k-points) to 12 s (676 irreducible k-points) on 4 vCPUs (AMD EPYC), summing to 24 s.", "Together these used 86 vCPU-minutes."]}}